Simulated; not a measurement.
{"formula": "Ag3TaS4", "space_group": "P-43m", "property": "point defect", "of": {"defect": "Ag on Ta's site"}, "method": {"name": "HSE06 supercell at one k-point, with the atoms held where r²SCAN+rVV10 left them after a search in PBEsol, and corrected for its size", "program": "VASP 6.6.1, with our DFT code for the band gap and the permittivities, and pydefect 0.10.1 for the correction"}, "notes": ["Charges from +2 to −4 were calculated, in a supercell of 48 atoms whose images lie 10.4 Å apart. There, at one mean-value k-point, away from Γ, VASP relaxed 27 defect structures with PBEsol, and then, with r²SCAN+rVV10, the best at each charge that the defect held. A relaxation stops, often at its first step in the second functional, once it is predicted to gain under 4 meV more in the first or 8 meV in the second, and that gain is counted. One that runs out of steps may have up to 50 meV left. The size correction (after Kumagai and Oba) uses a static permittivity of 4.9.", "Each charge's spin was chosen at a k-point that splits degenerate levels, and in PBEsol unless another came close there, so a higher one may be the true one. Only the nearest neighbours are listed, so longer bonds may be left out.", "The remaining notes are on the crystal's structure and ground state.", "r²SCAN+rVV10 puts Cu's and Ag's filled d levels too high, so such a compound's gap is typically 0.6 to 1.1 eV too narrow, and can close."], "caution": "Some of these results are doubtful; see the notes after them.", "structure": {"cell": {"a": 6.015}, "sites": [["Ag", "3c", 0, 0.5, 0.5], ["Ta", "1b", 0.5, 0.5, 0.5], ["S", "4e", 0.2762, 0.2762, 0.2762]], "relaxed_in": "r²SCAN+rVV10", "starting_structure": "a calculated one, made by putting other elements into a structure from the Materials Project or the Crystallography Open Database and relaxing it with the learned potential PET-OMat"}, "values": {"host_band_gap_eV": 2.78, "stable_charges": [1, 0, -1, -2, -3], "further_charges_may_be_stable": true, "transition_levels": [{"charges": "+1/0", "above_valence_band_eV": 0.05, "below_conduction_band_eV": 2.73}, {"charges": "0/-1", "above_valence_band_eV": 1.02, "below_conduction_band_eV": 1.76}, {"charges": "-1/-2", "above_valence_band_eV": 1.95, "below_conduction_band_eV": 0.83}, {"charges": "-2/-3", "above_valence_band_eV": 2.53, "below_conduction_band_eV": 0.25}]}, "ground_state": {"method": "r²SCAN+rVV10", "program": "our DFT code", "energy_above_hull_meV_per_atom": 34, "magnetic_order": "none"}, "notes_on_the_results": {"notes": ["VASP then ran HSE06 on six of the defect's structures and on the perfect cell, with the atoms held. Those are the states that were stable in r²SCAN or might become so, with any other spin that lay lowest in PBEsol but that neither of the two could hold, and the hybrid hasn't tested any other charge. The valence-band top is the perfect cell's highest level, moved by r²SCAN's step from its k-point to the true top, and the gap of 2.8 eV is HSE06's by our DFT code. These values leave out spin–orbit coupling, which narrows the ground state's gap by 0.05 eV.", "As the Fermi level rises through the gap, the defect's charge goes from +1 to 0, then −1, then −2, then −3. (+1/0) lies 0.05 eV above the valence-band top and 2.73 eV below the conduction-band bottom. (0/−1) lies 1.02 eV above the valence-band top and 1.76 eV below the conduction-band bottom. (−1/−2) lies 1.95 eV above the valence-band top and 0.83 eV below the conduction-band bottom. (−2/−3) lies 2.53 eV above the valence-band top and 0.25 eV below the conduction-band bottom.", "Counting from the valence-band top, the study from r²SCAN+rVV10's energies, in the same gap, has (+1/0) at 0.20 eV; (0/−1) at 0.83 eV; (−1/−2) at 1.95 eV; (−2/−3) at 2.31 eV.", "At a charge of −3, with one unpaired electron and 76% of the atoms' spin on three S and one Ag, it has 3 S at 2.50 to 2.59 Å and 6 Ag at 2.61 to 2.89 Å, where Ta had 4 S at 2.33 Å and 3 Ag at 3.01 Å (of which 1 S is now 4.04 Å away), and lies 0.9 Å off the site, and 3 Ag atoms have moved 0.7 to 0.9 Å towards the defect's site. At a charge of −2, with two unpaired electrons and 80% of the atoms' spin on four S and one Ag, it has 4 S at 2.58 to 2.61 Å and 6 Ag at 2.76 to 3.00 Å, where Ta had 4 S at 2.33 Å and 5 Ag at 3.01 Å. At a charge of −1, with three unpaired electrons and 79% of the atoms' spin on four S and one Ag, it has 4 S at 2.52 to 2.55 Å and 6 Ag at 2.87 to 2.97 Å, where Ta had 4 S at 2.33 Å and 6 Ag at 3.01 Å. At a charge of 0, with two unpaired electrons and 57% of the atoms' spin on three S, it has 3 S at 2.39 to 2.81 Å and 2 Ag at 2.74 to 2.79 Å, where Ta had 4 S at 2.33 Å (of which 1 S is now 3.06 Å away), and lies 1.1 Å off the site, and 2 Ag atoms have moved 1.1 to 1.4 Å off their sites, and two S have formed a bond of 2.08 Å. At a charge of +1, with three unpaired electrons and 57% of the atoms' spin on four S, it has 3 S at 2.40 to 2.55 Å and 3 Ag at 2.76 to 2.87 Å, where Ta had 4 S at 2.33 Å and 2 Ag at 3.01 Å (of which 1 S is now 2.92 Å away), and lies 0.7 Å off the site, and 3 S atoms have moved 0.9 to 1.2 Å off their sites, and two S have formed a bond of 2.06 Å.", "Where Ag has a partly filled d or f shell, its levels are less sure, since its structures and spins come from semilocal functionals, and a hybrid too can misplace such a shell. That near the conduction-band bottom, and at so high a charge, (−2/−3) may not lie in the gap at all, given the error of the correction for the cell's size.", "The closed shell at a charge of −4 didn't come out stable, but may be, since in r²SCAN the size correction and the valence-band top's move to HSE06's come to over two thirds of its level's height.", "The level (+1/0) lies so near the valence-band top that the charge +1 may not be stable. HSE06 often makes so wide a gap too narrow, by a few tenths of an eV or, in the widest, by over 2 eV, so levels may lie further from one edge or both than is given, and one just inside the true gap may be missed."], "on_the_method": {"known_error": "This sort of defect wasn't checked systematically, but donors' levels deeper than 0.1 eV were 0.3 eV from measured ones on average, and anion vacancies' 0.5 eV."}}, "run_times": {"this_property": ["Our DFT code, r²SCAN single point, 2 runs (8 atoms): 7 s (54 k-points) and 8 s (256 k-points) on 4 vCPUs (AMD EPYC).", "Our DFT code, r²SCAN single point with band energies, 3 runs (8 atoms, 54 k-points): from 7 s (bands at 6 k-points) to 11 s (bands at 4 k-points) on 4 vCPUs, summing to 26 s.", "Our DFT code, HSE06 single point with band energies (8 atoms, 54 k-points, bands at 2 k-points): 42 s on 16 vCPUs (AMD EPYC).", "Our DFT code, r²SCAN single point with band energies (8 atoms, 5×5×5 k-mesh, bands at 4 k-points): 6 s on 4 vCPUs (AMD EPYC).", "Our DFT code, r²SCAN DFPT Γ-point phonons, permittivity and Born charges with their ground state (8 atoms, 5×5×5 k-mesh, further k-points of its own for the field's response): 24 s on 16 vCPUs (AMD EPYC).", "pydefect, finite-size charge corrections, 34 runs: 2 to 4 s each on 4 vCPUs, summing to 88 s.", "Its runs, timed or not, include those on the perfect crystal, and the semilocal search for the defect's structures."]}}